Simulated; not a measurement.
{"formula": "Na3IrH6", "space_group": "Pnma", "property": "refractive index and optical absorption", "method": {"name": "r²SCAN with spin–orbit coupling, by independent particles, with the shift that would give HSE06's gap without the coupling, and without excitons, local fields or phonons", "program": "dft", "known_error": "In our tests it missed 15 measured gaps of compounds of Tl, Pb or Bi by 0.4 eV on average, mostly too low, and eight refractive indices were 4% too high."}, "notes": ["Each transition is smeared by 0.1 eV, which limits how well an onset is placed.", "If this gap lies between the filled and the empty d levels of Ir, excitations within that shell can absorb light far below it.", "The onsets share the error of HSE06's gap. In our tests on nine compounds of Pd, Pt or Ir without moments, none an oxide, fluoride or chloride, HSE06 missed the measured gap by 0.3 eV on average, either way.", "The remaining notes are on the crystal's structure and ground state.", "The gap in r²SCAN is typically 20 to 30% too narrow, by our tests.", "With spin–orbit coupling a gap in r²SCAN is usually too narrow, so it needn't be nearer the real one than the gap without."], "values": {"refractive_index_at_long_wavelengths": 1.8, "electronic_permittivity": 3.22, "refractive_index_at_589_nm": 1.84, "refractive_index_at_589_nm_by_polarisation": {"along a": 1.84, "along b": 1.84, "along c": 1.82}, "birefringence_at_long_wavelengths": 0.019, "birefringence_at_589_nm": 0.023, "abbe_number": 28, "onset_of_direct_absorption_at_1_per_μm_eV": 4.9, "onset_above_band_gap_eV": 0.57, "onset_of_direct_absorption_at_10_per_μm_eV": 5.65, "direct_absorption_at_589_nm_per_μm": 0, "efficiency_of_an_ideal_solar_cell_0.5_μm_thick_by_direct_absorption_percent": 0.0}, "structure": {"cell": {"a": 9.28, "b": 5.207, "c": 9.539}, "sites": [["Na", "4c", 0.0447, 0.25, 0.1279], ["Na", "4c", 0.2209, 0.25, 0.7489], ["Na", "4c", 0.3965, 0.25, 0.033], ["Ir", "4c", 0.2212, 0.25, 0.4004], ["H", "4c", 0.1245, 0.25, 0.5463], ["H", "4c", 0.3131, 0.25, 0.2504], ["H", "8d", 0.1084, 0.0293, 0.3373], ["H", "8d", 0.1693, 0.5219, 0.965]], "relaxed_in": "r²SCAN", "starting_structure": "a calculated one from the Materials Project"}, "ground_state": {"method": "r²SCAN", "program": "dft", "energy_above_hull_meV_per_atom": 0, "magnetic_order": "none"}, "notes_on_the_results": {"notes": ["Every transition is moved up by 0.99 eV, which without the coupling would make the least direct gap 4.67 eV, as in HSE06. The coupling narrows r²SCAN's least direct gap by 0.33 eV, to 3.35 eV, which the shift makes 4.33 eV. It narrows r²SCAN's band gap by 0.34 eV, and the same change turns the 4.66 eV in HSE06 into 4.33 eV.", "Direct absorption that is under 1 per μm, but can still matter in a thick piece, begins at the least direct gap of 4.33 eV.", "Some polarisation reaches 1 per μm at 4.84 eV, and at 4.97 eV all of them do, a spread of 0.13 eV. By axis, it is first reached at 4.84 eV along a, 4.97 eV along b and 4.89 eV along c.", "Up to 11 eV, the mean ε₂, smoothed, has a peak of 5.6 at 7.7 eV.", "Without the coupling, by the same functional and shift, absorption would reach 1 per μm at 4.97 eV, which is 0.31 eV above its band gap of 4.66 eV; the spread between polarisations would be 0.18 eV; the index at 589 nm would be 1.84; the Abbe number would be 28.5; a film's efficiency would be 0.0%."]}, "run_times": {"this_property": ["r²SCAN single point (40 atoms, 24 k-points): 19 s on 4 vCPUs (AMD EPYC).", "HSE06 single point with band energies (40 atoms, 12 k-points, bands at 6 k-points): 37 s on 16 vCPUs (AMD EPYC).", "r²SCAN+SOC single point with band energies (40 atoms, 24 k-points, with a search for the band edges over many further k-points): 26 s on 16 vCPUs (AMD EPYC).", "r²SCAN+SOC single point with independent-particle optics (40 atoms, 45 k-points, 1,215-point k-mesh for the optics, 252 empty bands): 77 min on 32 vCPUs (AMD EPYC).", "r²SCAN single point with independent-particle optics, 2 runs (40 atoms, 126 empty bands): 3.8 min (54 k-points) and 4.1 min (45 k-points, 1,215-point k-mesh for the optics) on 16 vCPUs (AMD EPYC).", "Together these used 43 vCPU-hours."]}}